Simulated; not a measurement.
{"formula": "Ca2PdCuSb2", "space_group": "P-6m2", "property": "plasma frequency and Fermi velocity", "method": {"name": "r²SCAN", "program": "The DFT code and BoltzTraP2 26.3.1", "known_error": "In our tests on 28 metals, its plasma frequencies missed the measured ones by 13% in the median and were mostly too high, most of all in the magnets Fe and FeSn, at 1.7 and 2.6 times the measured."}, "notes": ["BoltzTraP2 interpolated the bands from 288 irreducible k-points. The sums over the Fermi surface are at 300 K, without spin–orbit coupling. The plasma frequency is Drude's, unscreened. All electrons are taken to have one mean free path λ, which isn't calculated. Correlations that make electrons heavier are left out."], "values": {"plasma_frequency_eV": 3.69, "rms_fermi_velocity_1e5_m_per_s": 6.88, "resistivity_times_mean_free_path_1e-16_ohm_m2": 27.9, "lowest_plasma_frequency_eV": 0.68, "highest_plasma_frequency_eV": 4.5, "resistivity_times_mean_free_path_along_best_axis_1e-16_ohm_m2": 19.3, "resistivity_times_mean_free_path_along_worst_axis_1e-16_ohm_m2": 235}, "structure": {"cell": {"a": 4.446, "c": 8.506}, "sites": [["Ca", "2g", 0, 0, 0.2489], ["Pd", "1c", "1/3", "2/3", 0], ["Cu", "1f", "2/3", "1/3", 0.5], ["Sb", "1d", "1/3", "2/3", 0.5], ["Sb", "1e", "2/3", "1/3", 0]], "relaxed_in": "r²SCAN", "starting_structure": "a calculated one from the Open Quantum Materials Database"}, "ground_state": {"method": "r²SCAN", "program": "dft", "energy_above_hull_meV_per_atom": 29, "magnetic_order": "none"}, "notes_on_the_results": {"notes": ["The plasma frequency is 4.50 eV in the ab plane and 0.68 along c, with a root mean square of 3.69. On their own k-mesh, these sums have 0.27 states per eV and atom at the Fermi level.", "The resistivity times λ is 19.3 × 10⁻¹⁶ Ω m² in the ab plane and 235 along c, with a harmonic mean of 27.9."]}, "run_times": {"this_property": ["r²SCAN single point with band energies, 2 runs (6 atoms, 405 k-points): 18 s (bands at 64 k-points) and 27 s (bands at 135 k-points) on 4 vCPUs (AMD EPYC).", "r²SCAN single point with band energies, 3 runs (6 atoms, 405 k-points): from 11 s to 14 s (both of those: bands at 320 k-points) on 16 vCPUs (AMD EPYC), summing to 38 s.", "BoltzTraP2, band interpolation and Boltzmann transport, 3 runs (6 atoms, 4 bands): from 5 s (288 irreducible k-points) to 7 s (135 irreducible k-points) on 4 vCPUs (AMD EPYC), summing to 18 s.", "Together these used 14 vCPU-minutes."]}}